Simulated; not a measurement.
{"fragment": "SiH3", "formula": "SiH3", "covered_by": "Si*, 21 in the cell, or 15.4 a nm²", "face": "C54-TiSi₂(111)", "about": "Part of a network of reactions for the thermal atomic layer deposition of TiSi2 on itself. The slab was cut from the crystal at rev-vdW-DF2's lattice (a = 4.805, b = 8.267, c = 8.541 Å), and is 6.9 Å thick, with its lowest 42% of atoms held and Si outermost. In rev-vdW-DF2 it had the lowest surface energy of 26 endings of 9 low-index faces that aren't polar, each in its smallest cell, at chemical potentials midway between those of the film's equilibria with its two neighbouring solids. In rev-vdW-DF2's tests of this slab with Cl, CO and an adatom, a finer k-mesh than the energies' moved an energy of adsorption by up to 0.01 eV (1.1%), a wider cell (where the site was the same) by 0.006 eV (0.5%), and more held layers by 0.04 eV (3.5%), where the percentages are of those energies' mean size. The film is taken to be this form of the crystal, though it may grow in another, or be amorphous.", "method": "Plane-wave PAW DFT in our DFT code. rev-vdW-DF2 made the structures and vibrations, from starts that learned potentials proposed, and r²SCAN+rVV10, optB88-vdW and RPBE are single points on those structures. optB88-vdW is close kin to rev-vdW-DF2, so their agreement shows little. RPBE has no dispersion, so it binds large fragments too weakly, to the slab and to each other. A star marks what is adsorbed. Energies are electronic, with no zero-point energy unless they say so. PET-MAD ran with D3 dispersion. The slab is Ti24Si48, with its lowest 30 atoms held, in a cell of 1.36 nm² by 25 Å, with a dipole correction. Its k-mesh is 2×2 shifted for structures and 3×3 for energies, which are extrapolated from a Gaussian smearing of 0.2 eV. Each energy had a search for lower electronic states. rev-vdW-DF2's also tested for a magnet, and the other methods have spin only where it found one. In a bond or a structure the slab's atoms are marked (s) and the layer's (l), and z is from the slab's highest atom under the layer alone. Atoms count as bonded within 1.22 times the sum of their covalent radii plus 0.1 Å, and hollows of different stacking aren't told apart. Wavenumbers are with the slab held still, so by the reduced mass the stretch of a bond to one of its atoms is too low, by up to about half where that atom is much the lighter. The layer is held still too, so the stretch of a heavy atom's bond to one of its light atoms can be several times too low. The layer serves as the surface. Its atoms stay near their places in the lowest arrangement found in which all touch the slab, and none of the slab's moves by over about 1.8 Å. Each energy is taken against that layer alone. Whatever the equation names is added to the whole layer. Whether such a layer would form, or last at a process's temperature, isn't tested here.", "the_layer_alone_in_rev-vdW-DF2": {"copies_by_their_bonds": {"Si to 2 Si and 1 Ti": 6, "Si to 4 Si and 2 Ti": 5, "Si to 1 Si": 3, "Si to 2 Si": 2, "Si to 1 Si and 1 Ti": 2, "no bond to the slab": 1, "Si to 3 Si and 2 Ti": 1, "Si to 3 Si and 1 Ti": 1}, "contacts_of_bonding_length_between_copies": {"Si–Si": 29}, "it_rebuilds_the_face": "It moves atoms of the slab by up to about 1.3 Å."}, "known_errors": ["Against 9 binding energies of H, O and small molecules on Ru, Rh and Ir, derived from measurements, the mean absolute error was 0.33 eV (29% of the mean size) in rev-vdW-DF2, 0.49 (43%) in r²SCAN+rVV10, 0.33 (29%) in optB88-vdW and 0.29 (25%) in RPBE. In rev-vdW-DF2, all of them were too strong. RPBE's error is mostly that of NH₃ and two alkanes, which it binds too weakly or not at all. In rev-vdW-DF2, 7 differences between them of over 0.2 eV (0.61 on average) were 25% off, and 100% had the right sign. So rev-vdW-DF2 missed our pass mark (0.2 eV and 25%, with differences under 50% off and 85% right in sign). Trends between faces are barely tested. No measured case had a halogen, a precursor or a large ligand, or was on Mo or a compound.", "That check is of clean faces. Among spectators only two values were checked, water's binding among O on Ru and CO's barrier to burning among O on Rh (with 0.44 of a layer, against the measured 0.5), and the mean absolute error was 0.18 eV (20% of the mean size) in rev-vdW-DF2, 0.33 (37%) in r²SCAN+rVV10, 0.18 (21%) in optB88-vdW and 0.27 (30%) in RPBE. These are too few for a pass.", "A lower arrangement may exist. A fragment that is no step's reactant has seldom had such a start.", "Of 161 random states and tops on covered faces, a search twice as long from another seed found one lower by over 0.1 eV for 29 (18%), by 1.12 eV at most, and only a higher one for 25. It found one for 1 of the 2 that had none.", "In 14 random cases with no spin in the narrower cells, VASP's r²SCAN+rVV10 gave the saddles' heights over their two ends within 0.008 eV of this program's on average (1.0% of their mean size), and 0.04 eV at worst."], "search": "The learned potential PET-MAD relaxed 32 starts, and then 16 changes to the lowest. Another learned potential relaxed the lowest again, with more starts. DFT relaxed 3 of the proposed structures.", "reaction": "SiH4(g) → SiH3* + 0.5 H2(g)", "its_energy_eV": {"covered": {"r²SCAN+rVV10": -1.0, "optB88-vdW": -1.17, "RPBE": -0.46, "signs": "agree"}, "clean": {"rev-vdW-DF2": -0.4, "r²SCAN+rVV10": -0.43, "optB88-vdW": -0.35, "RPBE": 0.02}}, "rise_from_the_clean_face_eV": {"r²SCAN+rVV10": -0.57, "optB88-vdW": -0.82, "RPBE": -0.48, "signs": "agree"}, "in_rev-vdW-DF2": {"bonded": "Si to 1 Si", "bonded_on_the_clean_face": "Si to 1 Si and 1 Ti; H to 1 Ti", "bonds_to_the_slab_Å": {"Si1–Si(l)": [2.38]}, "own_bonds_Å": {"Si1–H2": 1.5, "Si1–H3": 1.5, "Si1–H4": 1.5}, "bader_charge_e": 0.02, "bader_charges_e": {"Si1": 1.96, "H2": -0.66, "H3": -0.64, "H4": -0.64}, "work_function_eV": {"the_layer_alone": 4.68, "with_it": 4.78}, "wavenumbers_cm-1": "77 104 170 267 446 474 816 879 897 2113 2127 2129", "structure_Å": "Si1 0.00 0.00 3.14; H2 -1.49 -0.05 3.09; H3 0.47 -1.07 4.08; H4 0.42 1.33 3.69; Si(l) 1.21 -0.41 1.14"}, "doubts": ["Some of these results are doubtful; see the notes after them."], "notes_on_the_results": {"doubts": ["SiH3* moves distant atoms of the slab or the layer by up to 1.43 Å, so its energy may include a change of the face itself.", "The layer itself may not last. In rev-vdW-DF2 a structure of it in which a copy rose out of contact with the slab lay 0.75 eV lower, and was set aside."]}, "run_times": ["a search for a fragment's layers with the learned potential PET-MAD (102 atoms): 2,171 s on 16 vCPUs (AMD EPYC).", "anneals by molecular dynamics, and relaxations with a learned potential, and not DFT (93 atoms): 103 s on one shared H100.", "relaxations with a learned potential, and not DFT, 2 runs (93 to 97 atoms): 2 to 15 s each on one shared H100.", "rev-vdW-DF2 relaxation of a slab in our DFT code, 11 runs (93 to 97 atoms): 78 to 220 s each on 16 vCPUs (AMD EPYC, Intel Xeon).", "rev-vdW-DF2 single point on a slab in our DFT code, with a search for lower electronic states, 4 runs (93 to 97 atoms): 24 to 782 s each on 16 vCPUs (AMD EPYC, Intel Xeon).", "a search for a fragment's poses with the learned potential PET-MAD (97 atoms): 192 s on 16 vCPUs (AMD EPYC).", "r²SCAN+rVV10 single point on a slab in our DFT code, with a search for lower electronic states, 2 runs (93 to 97 atoms): 169 to 309 s each on 16 vCPUs (AMD EPYC, Intel Xeon).", "optB88-vdW single point on a slab in our DFT code, with a search for lower electronic states, 2 runs (93 to 97 atoms): 52 to 73 s each on 16 vCPUs (Intel Xeon).", "RPBE single point on a slab in our DFT code, with a search for lower electronic states, 2 runs (93 to 97 atoms): 49 to 68 s each on 16 vCPUs (Intel Xeon).", "rev-vdW-DF2 force constants of an adsorbate by finite differences in our DFT code (97 atoms): 1,295 s on 16 vCPUs (Intel Xeon)."]}